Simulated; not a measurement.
{"formula": "Mg5Au6Al", "space_group": "Immm", "property": "electric field gradients and quadrupole couplings", "method": {"name": "r²SCAN", "program": "dft", "known_error": "These runs use's own PAW data, which differ from the ground state's."}, "notes": ["The gradients are for atoms at rest. Vzz is the tensor's principal value of largest size. A coupling is the size of eQVzz/h, for the isotope's tabulated quadrupole moment Q (Stone, IAEA, INDC(NDS)-0833, 2021). A site's number counts its element's sites in the structure's order.", "Spin–orbit coupling is left out, which can move the gradients at and beside Au. In our tests it moved some heavy elements' by next to nothing, and Bi's in Bi₂Se₃ by over half."], "caution": "Some of these results are doubtful; see the notes after them.", "values": {"sites": {"Mg1": {"Vzz_1e21_V_per_m2": -0.37, "asymmetry": 0.16, "isotope": "25Mg", "quadrupole_coupling_size_MHz": 1.77, "highest_NQR_line_MHz": 0.528}, "Mg2": {"Vzz_1e21_V_per_m2": 0.22, "asymmetry": 0.6, "isotope": "25Mg", "quadrupole_coupling_size_MHz": 1.07, "highest_NQR_line_MHz": 0.303}, "Mg3": {"Vzz_1e21_V_per_m2": -0.03}, "Au1": {"Vzz_1e21_V_per_m2": -3.13, "asymmetry": 0.48, "Vzz_axis": "along a", "isotope": "197Au", "quadrupole_coupling_size_MHz": 41.4, "highest_NQR_line_MHz": 21.5}, "Au2": {"Vzz_1e21_V_per_m2": -2.18, "asymmetry": 0.23, "Vzz_axis": "at 21° to its shortest bond (to Al)", "isotope": "197Au", "quadrupole_coupling_size_MHz": 28.8, "highest_NQR_line_MHz": 14.5}, "Al": {"Vzz_1e21_V_per_m2": null}}}, "structure": {"cell": {"a": 4.567, "b": 6.611, "c": 13.706}, "sites": [["Mg", "2a", 0, 0, 0], ["Mg", "4i", 0, 0, 0.3256], ["Mg", "4j", 0.5, 0, 0.1645], ["Au", "4h", 0, 0.2331, 0.5], ["Au", "8l", 0, 0.2597, 0.1601], ["Al", "2d", 0.5, 0, 0.5]], "relaxed_in": "r²SCAN", "starting_structure": "a calculated one from the Alexandria database"}, "ground_state": {"method": "r²SCAN", "program": "dft", "energy_above_hull_meV_per_atom": 6, "magnetic_order": "none"}, "notes_on_the_results": {"notes": ["In 10²¹ V/m², Vzz comes out as +0.26 (asymmetry 0.26) at Al. That isn't given as a value, since it changes much with the k-points.", "At Au1, a coarser mesh of k-points changes the gradient by 24%.", "At Au2, a coarser mesh of k-points changes the gradient by 20%.", "By Löwdin's projections in the DFT code, Au1's d orbitals hold 9.77 electrons, and dxy + dx²−y² − (dxz + dyz)/2 − dz² is +0.04, with z along the axis of Vzz; Au2's d orbitals hold 9.80 electrons, and dxy + dx²−y² − (dxz + dyz)/2 − dz² is +0.03, with z along the axis of Vzz. These counts move charge from anions to cations, so they compare only between sites with like neighbours, and to about 0.03 electron. A positive imbalance makes Vzz more positive, but uneven p orbitals, which aren't counted, often outweigh it.", "The gradient at Au1 and Au2 is less sure than the known error says. Those of linear gold(I) were 11 to 38% too small, and those of square-planar gold(III) up to 1.9 mm/s off, most of all where the measured one is near zero.", "At Mg1, Mg2 and Mg3, a coarser mesh of k-points may change the gradient by up to a quarter, or by 0.04 × 10²¹ V/m² where it is small.", "At Mg3 the asymmetry comes out as 0.05, and 25Mg's coupling and highest NQR line as 0.145 and 0.043 MHz. Only Vzz is given as a value, and it shows only that the gradient is near zero, since in a metal so small a one may be mostly the k-mesh's noise."]}, "run_times": {"this_property": ["r²SCAN single point with electric field gradients (12 atoms, 960 k-points): 44 s on 4 vCPUs (Intel Xeon).", "r²SCAN single point with electric field gradients on a coarser k-mesh as a check (12 atoms, 432 k-points): 29 s on 4 vCPUs (Intel Xeon).", "r²SCAN single point (12 atoms, 432 k-points): 14 s on 16 vCPUs (AMD EPYC).", "Together these used 8.6 vCPU-minutes."]}}